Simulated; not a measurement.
{"fragment": "AlH(CH3)", "formula": "AlCH4", "covered_by": "CH3CH(CH3)O*, 5 in the cell, or 3.6 a nm²", "face": "Al₃Ti(110)", "about": "Part of a network of reactions for the thermal atomic layer deposition of Al3Ti on itself. The slab was cut from the crystal at rev-vdW-DF2's lattice (a = 3.833, c = 8.610 Å), and is 8.1 Å thick, with its lowest 57% of atoms held and Al outermost. In rev-vdW-DF2 it had the lowest surface energy of 23 endings of 9 low-index faces that aren't polar, each in its smallest cell, at chemical potentials midway between those of the film's equilibria with its two neighbouring solids. In rev-vdW-DF2's tests of this slab with Cl, CO and an adatom, a finer k-mesh than the energies' moved an energy of adsorption by up to 0.03 eV (1.9%), a wider cell (where the site was the same) by 0.007 eV (0.5%), and more held layers by 0.07 eV (4.5%), where the percentages are of those energies' mean size.", "method": "Plane-wave PAW DFT in our DFT code. rev-vdW-DF2 made the structures and vibrations, from starts that learned potentials proposed, and r²SCAN+rVV10, optB88-vdW and RPBE are single points on those structures. optB88-vdW is close kin to rev-vdW-DF2, so their agreement shows little. RPBE has no dispersion, so it binds large fragments too weakly, to the slab and to each other. A star marks what is adsorbed. Energies are electronic, with no zero-point energy unless they say so. PET-MAD ran with D3 dispersion. The slab is Al66Ti18, with its lowest 48 atoms held, in a cell of 1.40 nm² by 25 Å, with a dipole correction. Its k-mesh is 2×2 shifted for structures and 3×3 shifted for energies, which are extrapolated from a Gaussian smearing of 0.2 eV. Each energy had a search for lower electronic states. rev-vdW-DF2's also tested for a magnet, and the other methods have spin only where it found one. In a bond or a structure the slab's atoms are marked (s) and the layer's (l), and z is from the slab's highest atom under the layer alone. Atoms count as bonded within 1.22 times the sum of their covalent radii plus 0.1 Å, and hollows of different stacking aren't told apart. Wavenumbers are with the slab held still, so by the reduced mass the stretch of a bond to one of its atoms is too low, by up to about half where that atom is much the lighter. The layer is held still too, so the stretch of a heavy atom's bond to one of its light atoms can be several times too low. The layer's copies are spectators, and whatever the equation names is added to them. Every structure has that same count, which stay whole on the slab but are arranged anew, and its energy is taken against the layer alone, as its own search arranged it, which needn't be the lowest way. What is added can squeeze the spectators into the rest of a small cell, which can cost more than on a wide face at this coverage. Only a metal atom that is added, bare or in a complex, may bond to spectators, and not if one of its ligands is their like. Any other bond to one counts as another species, and so as another step. Whether such a layer would form, or last at a process's temperature, isn't tested here.", "the_layer_alone_in_rev-vdW-DF2": {"copies_by_their_bonds": {"O to 2 Al": 5}}, "known_errors": ["Against 9 binding energies of H, O and small molecules on Ru, Rh and Ir, derived from measurements, the mean absolute error was 0.33 eV (29% of the mean size) in rev-vdW-DF2, 0.49 (43%) in r²SCAN+rVV10, 0.33 (29%) in optB88-vdW and 0.29 (25%) in RPBE. In rev-vdW-DF2, all of them were too strong. RPBE's error is mostly that of NH₃ and two alkanes, which it binds too weakly or not at all. In rev-vdW-DF2, 7 differences between them of over 0.2 eV (0.61 on average) were 25% off, and 100% had the right sign. So rev-vdW-DF2 missed our pass mark (0.2 eV and 25%, with differences under 50% off and 85% right in sign). Trends between faces are barely tested. No measured case had a halogen, a precursor or a large ligand, or was on Mo or a compound.", "In all 26 whole reactions that were checked against tabulated enthalpies (of metal halides, carbonyls and RuO₄), all four methods put the way from the gaseous precursor to the film too far uphill, by a mean 1.6 to 1.9 eV a molecule (47% to 57% of the mean size). Their spread doesn't show this error, and how it's shared among the steps is unknown.", "That check is of clean faces. Among spectators only two values were checked, water's binding among O on Ru and CO's barrier to burning among O on Rh (with 0.44 of a layer, against the measured 0.5), and the mean absolute error was 0.18 eV (20% of the mean size) in rev-vdW-DF2, 0.33 (37%) in r²SCAN+rVV10, 0.18 (21%) in optB88-vdW and 0.27 (30%) in RPBE. These are too few for a pass.", "A lower arrangement may exist. A fragment that is no step's reactant has seldom had such a start.", "Of 161 random states and tops on covered faces, a search twice as long from another seed found one lower by over 0.1 eV for 29 (18%), by 1.12 eV at most, and only a higher one for 25. It found one for 1 of the 2 that had none.", "In 14 random cases with no spin in the narrower cells, VASP's r²SCAN+rVV10 gave the saddles' heights over their two ends within 0.008 eV of this program's on average (1.0% of their mean size), and 0.04 eV at worst."], "search": "The learned potential PET-MAD relaxed 68 starts, and then 32 changes to the lowest. Some were set aside, as it broke up (2 starts). Another learned potential relaxed the lowest again. DFT relaxed 5 of the proposed structures.", "reaction": "Al(solid) + CH4(g) → AlH(CH3)*", "its_energy_eV": {"covered": {"rev-vdW-DF2": -0.39, "r²SCAN+rVV10": -0.46, "optB88-vdW": -0.54, "RPBE": 0.39, "range": "0.93 eV, 209% of their mean size (0.15 eV without RPBE)", "signs": "differ, but only by RPBE's"}, "clean": {"rev-vdW-DF2": -0.17, "r²SCAN+rVV10": -0.22, "optB88-vdW": -0.26, "RPBE": 0.16}}, "rise_from_the_clean_face_eV": {"rev-vdW-DF2": -0.21, "r²SCAN+rVV10": -0.24, "optB88-vdW": -0.28, "RPBE": 0.23, "range": "0.51 eV, 212% of their mean size (0.07 eV without RPBE)", "signs": "differ, but only by RPBE's"}, "in_rev-vdW-DF2": {"bonded": "Al to 2 Al and 1 Ti; H to 1 Al; Al to a spectator's O", "bonded_on_the_clean_face": "Al to 3 Al and 1 Ti; H to 1 Al", "bonds_to_the_slab_Å": {"Al1–Al(s)": [2.66, 2.75], "Al1–Ti(s)": [2.83], "H6–Al(s)": [1.74]}, "own_bonds_Å": {"Al1–C2": 1.99, "C2–H3": 1.11, "C2–H4": 1.1, "C2–H5": 1.1, "Al1–H6": 1.82}, "bader_charge_e": -0.17, "bader_charges_e": {"Al1": 1.43, "C2": -0.68, "H3": -0.02, "H4": -0.03, "H5": -0.02, "H6": -0.84}, "work_function_eV": {"the_layer_alone": 2.86, "with_it": 3.06}, "wavenumbers_cm-1": "76 99 170 208 223 278 595 600 658 659 1084 1162 1324 1391 1398 2901 2968 2991", "to_the_nearest_spectators_Å": ["Al1–O(l) 1.93", "H6–H(l) 2.36", "H4–H(l) 2.53"], "structure_Å": "Al1 0.00 0.00 1.48; C2 0.27 -1.17 3.07; H3 -0.71 -1.42 3.51; H4 0.75 -2.12 2.79; H5 0.88 -0.72 3.88; H6 1.27 1.30 1.65; Ti(s) -0.13 -0.40 -1.32; Al(s) 1.30 1.76 -0.02; Al(s) -1.53 1.78 0.05; O(l) -1.26 1.39 1.92; H(l) 3.22 1.81 2.89; H(l) 3.13 -2.99 2.83"}, "run_times": ["a search for a fragment's layers with the learned potential PET-MAD (216 atoms): 9,091 s on 16 vCPUs (AMD EPYC).", "anneals by molecular dynamics, and relaxations with a learned potential, and not DFT (139 atoms): 122 s on one shared H100.", "relaxations with a learned potential, and not DFT, 2 runs (139 to 145 atoms): 2 to 5 s each on one shared H100.", "rev-vdW-DF2 relaxation of a slab in our DFT code, 10 runs (139 to 145 atoms): 126 to 1,082 s each on 16 vCPUs (AMD EPYC, Intel Xeon).", "rev-vdW-DF2 single point on a slab in our DFT code, with a search for lower electronic states, 4 runs (139 to 145 atoms): 43 to 339 s each on 16 vCPUs (AMD EPYC, Intel Xeon).", "a search for a fragment's poses with the learned potential PET-MAD (90 atoms): 169 s on 16 vCPUs (AMD EPYC).", "a search for a fragment's poses among spectators with the learned potential PET-MAD (145 atoms): 645 s on 16 vCPUs (Intel Xeon).", "r²SCAN+rVV10 single point on a slab in our DFT code, with a search for lower electronic states, 2 runs (139 to 145 atoms): 133 to 211 s each on 16 vCPUs (AMD EPYC, Intel Xeon).", "optB88-vdW single point on a slab in our DFT code, with a search for lower electronic states, 2 runs (139 to 145 atoms): 48 to 128 s each on 16 vCPUs (AMD EPYC, Intel Xeon).", "RPBE single point on a slab in our DFT code, with a search for lower electronic states, 2 runs (139 to 145 atoms): 51 to 52 s each on 16 vCPUs (AMD EPYC, Intel Xeon).", "rev-vdW-DF2 force constants of an adsorbate by finite differences in our DFT code (145 atoms): 735 s on 16 vCPUs (Intel Xeon)."]}